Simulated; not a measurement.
{"formula": "CaF2", "space_group": "Fm-3m", "property": "surface energy and band edges", "of": {"face": "(1 1 0)", "termination": "half a plane of CaF2, with CaF2 at 1.92 Å beneath it as cut"}, "method": {"name": "r²SCAN on a slab, with HSE06 for the band edges that are marked so", "program": "dft", "known_error": "In our tests on ten faces, ionisation energies were on average 0.4 eV off in HSE06 and 0.8 in r²SCAN, and up to 1.1 and 1.7 too low (MgO), and seven faces' affinities 0.3 and 0.4 eV off on average, and up to 0.9 and 1.2; the surface energy is untested."}, "notes": ["The band edges are the crystal's own, and leave out the face's states in the gap.", "The cut leaves half of one plane on each side, and a face that ends in a whole plane can have very different values.", "The cut breaks 19.1 Ca–F (2.36 Å) bonds per nm², for the two new faces together.", "The slab is bare and stoichiometric. A learned potential (PET-OMat) chose its cut and starting positions, from which r²SCAN relaxed it, with its middle held. A reconstruction may have been missed.", "The remaining notes are on the crystal's structure and ground state.", "The gap of a halide in r²SCAN is typically 25 to 35% too narrow, by our tests."], "caution": "Some of these results are doubtful; see the notes after them.", "structure": {"cell": {"a": 5.439}, "sites": [["Ca", "4a", 0, 0, 0], ["F", "8c", 0.25, 0.25, 0.25]], "relaxed_in": "r²SCAN", "starting_structure": "a measured one from the Crystallography Open Database", "slab": {"atoms": 66, "thickness_A": 21.2, "surface_cell": {"a": 3.85, "b": 10.88, "gamma": 90.0}}}, "values": {"surface_energy_J_per_m2": 0.66, "ionisation_energy_eV": 7.83, "electron_affinity_eV": -0.2, "ionisation_energy_hse06_eV": 8.87, "electron_affinity_hse06_eV": -0.58, "filled_surface_states_above_valence_top_eV": 0.18, "tensile_surface_stress_averaged_over_directions_N_per_m": 0.9, "outer_atoms_move_out_from_slab_middle_A": {"Ca": -0.22, "F": -0.04}}, "measured": ["Measured on CaF2 (Fm-3m): ionisation energy 11.96 eV (printed as work function, Fermi energy plus half the gap).", "Measured on CaF2 (Fm-3m): ionisation energy 11.96 eV (printed as work function, counted from valence band top).", "Measured on CaF2 (fluorite, Fm-3m): surface energy 0.45 J/m² (controlled cleavage).", "Measured on CaF2 (Fm-3m): surface energy 0.45 J/m² (experimental)."], "ground_state": {"method": "r²SCAN", "program": "dft", "energy_above_hull_meV_per_atom": 0, "magnetic_order": "none"}, "notes_on_the_results": {"notes": ["The slab's lowest empty level lies 0.8 eV below the crystal's conduction band. It isn't counted as a state of the face, since it is bound by under 0.7 eV, if at all, and so probably spreads into the vacuum.", "The gap is wider than any in our tests, so the band edges may be off by more than in those.", "Another cut of this face gives 0.74 J/m².", "The remaining notes are on the crystal's structure and ground state.", "Only estimates put some other structures of this formula higher, so one may still be lower. They rest partly on a stored DFT result in the DFT code's r²SCAN+rVV10, shifted by a fit to the scale of the DFT code's r²SCAN, and partly on a structure that a learned potential relaxed, and DFT didn't."]}, "run_times": {"this_property": ["The learned potential PET-OMat, first guess at the structure, which DFT may not use (3 atoms): 9 s on 4 vCPUs (AMD EPYC).", "The learned potential PET-OMat, screening and relaxations of candidate slabs, 3 runs (at most 128 atoms): from 33 s (1 face) to 47 s (7 faces) on 16 vCPUs, summing to 1.9 min.", "r²SCAN relaxation in a fixed cell (15 atoms, 25 k-points, cell with vacuum, 4 steps): 11 s on 4 vCPUs (AMD EPYC).", "r²SCAN relaxation in a fixed cell, 7 runs (cell with vacuum): from 7 s (21 atoms, 25 k-points, 2 steps) to 2.5 min (66 atoms, 10 k-points, 3 steps) on 16 vCPUs, summing to 5.9 min.", "r²SCAN single point, 12 runs: from 2 s (3 atoms, 288 k-points) to 35 s (48 atoms, 8 k-points, cell with vacuum) on 4 vCPUs (AMD EPYC), summing to 1.9 min.", "r²SCAN single point, 4 runs (cell with vacuum): from 21 s (30 atoms, 18 k-points) to 46 s (48 atoms, 12 k-points) on 16 vCPUs, summing to 2.1 min.", "r²SCAN single point with band energies, 3 runs: from 1 s (3 atoms, 5×5×5 k-mesh, bands at 1 k-point) to 10 s (21 atoms, 36 k-points, bands at 16 k-points, cell with vacuum) on 4 vCPUs (AMD EPYC), summing to 13 s.", "r²SCAN single point with band energies, 3 runs (cell with vacuum): from 41 s (33 atoms, 24 k-points, bands at 33 k-points) to 67 s (45 atoms, 18 k-points, bands at 32 k-points) on 16 vCPUs, summing to 2.6 min.", "HSE06 single point with band energies (3 atoms, 5×5×5 k-mesh, bands at 2 k-points): 4 s on 16 vCPUs (Intel Xeon).", "HSE06 single point, 4 runs (cell with vacuum): from 28 s (15 atoms, 16 k-points) to 17 min (48 atoms, 8 k-points) on 16 vCPUs, summing to 24 min.", "Together these used 10 vCPU-hours.", "These runs were for 4 cuts of its faces together."]}}